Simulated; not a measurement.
{"formula": "ZnPd2PtO6", "space_group": "Cmmm", "property": "dielectric response", "method": {"name": "r²SCAN perturbation theory, at 0 K", "program": "dft", "known_error": "In our tests against measurements, in r²SCAN, electronic permittivities were typically 5% off (81 crystals)."}, "notes": ["HSE06, or a U, can also open a gap in a crystal that is really a metal, and an insulator's response then doesn't apply to it.", "The remaining notes are on the crystal's structure and ground state.", "The ground state's two gaps alone don't show whether spin–orbit coupling has inverted the bands."], "caution": "The crystal's structure or ground state is in some doubt; see the notes after the results.", "structure": {"cell": {"a": 7.127, "b": 9.913, "c": 3.132}, "sites": [["Zn", "2a", 0, 0, 0], ["Pd", "4f", 0.25, 0.25, 0.5], ["Pt", "2b", 0.5, 0, 0], ["O", "4j", 0, 0.1492, 0.5], ["O", "8p", 0.2079, 0.3733, 0]], "relaxed_in": "r²SCAN", "starting_structure": "a calculated one from the Open Quantum Materials Database"}, "values": {"static_permittivity": null, "electronic_permittivity": null, "ionic_permittivity": null, "refractive_index": null, "principal_refractive_indices": null, "birefringence": null, "reflectance_below_the_gap": null, "electronic_polarisability_Å3_per_formula_unit": null, "static_permittivity_tensor": null, "electronic_permittivity_tensor": null, "born_charges_e": null, "infrared_active_frequencies_cm-1": null, "permittivity_that_each_adds": null, "other_optical_frequencies_cm-1": null, "highest_polar_longitudinal_frequency_cm-1": null}, "ground_state": {"method": "r²SCAN", "program": "dft", "energy_above_hull_meV_per_atom": 37, "magnetic_order": "none"}, "notes_on_the_results": {"notes": ["No permittivity is given. In r²SCAN the crystal has no gap, so it screens a steady field completely.", "The crystal has no gap in r²SCAN, and a separate run found one of 0.23 eV in HSE06. Band gap in HSE06, with spin–orbit coupling: 0.06 eV, against 0.23 eV without it.", "The remaining notes are on the crystal's structure and ground state.", "The ground state's bands, in r²SCAN, touch or overlap only slightly, and that functional can close a real gap."]}}